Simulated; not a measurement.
{"formula": "NaNbS6", "space_group": "Cc", "property": "lattice thermal conductivity", "of": {"temperature_K": 300}, "method": {"name": "the phonons' Boltzmann equation with three-phonon, four-phonon and isotope scattering, and wave-like tunnelling between branches, on forces from r²SCAN", "program": "The DFT code, phono3py 4.13 and FourPhonon 1.3, with our own scripts for the force constants", "known_error": "In our test of r²SCAN near 300 K on 44 crystals that are bonded in three dimensions, it lay typically 13% above single crystals' measured values and 50% above polycrystals', and one in ten was off by a factor of 2."}, "notes": ["The crystal is taken as perfectly ordered, and any mixing of its elements on one kind of site, as in a solid solution, would usually lower the conductivity, and greatly if their masses differ widely.", "The conductivity is a mean over directions, for the perfect lattice as it is at 0 K, whether or not that survives to this temperature.", "The force constants were fitted to the forces in 142 randomly displaced supercells, with Born charges found by perturbation theory with r²SCAN.", "The strongest bonds set the cubic forces' share, which says little of a loosely held atom.", "The carriers' medians are weighted by the heat that each mode carries, and that of the free path needn't be the product of the other two. These medians follow whichever modes still carry the heat, so more scattering can raise them.", "The carriers' speed along a direction is only its part that way, and the figures that name no direction are of the mean.", "Branches are counted from the lowest at each wavevector.", "The phonons' mesh has 490 wavevectors, and a listed mode's share of the heat is that of all its equivalent wavevectors together. The modes nearest Γ also stand for the longer waves that the mesh misses, so their shares, and those of the lowest frequencies, depend on the mesh. The four-phonon rates are sampled at random, so the lifetime and share of a mode that is scattered mostly that way can be far off.", "Tunnelling between branches is in the conductivity, and is left out of the shares of the heat and of the medians.", "An element's sites are numbered in the order in which the structure lists them.", "Wavevectors q are in the reciprocal axes of the conventional cell.", "The remaining notes are on the crystal's structure and ground state.", "The gap in r²SCAN is typically 20 to 30% too narrow, by our tests."], "values": {"conductivity_W_per_m_K": 1.0, "conductivity_by_axis_W_per_m_K": {"a": 0.55, "b": 0.55, "c": 2.0}, "principal_conductivities_W_per_m_K": [0.54, 0.55, 2.0], "isotopically_pure_conductivity_W_per_m_K": 1.0, "conductivity_in_100_nm_grains_W_per_m_K": 0.86, "conductivity_by_axis_within_one_100_nm_grain_W_per_m_K": {"a": 0.44, "b": 0.45, "c": 1.7}, "frequency_below_which_heat_is_carried_in_100_nm_grains_cm-1": {"50%": 41, "90%": 115}, "percent_of_heat_by_the_lowest_three_branches_in_100_nm_grains": 76, "lattice_thermal_diffusivity_mm2_per_s": 0.61, "isochoric_heat_capacity_MJ_per_m3_K": 1.69, "heat_carriers": {"median_free_path_nm": 13, "median_speed_km_per_s": 2.1, "median_lifetime_ps": 5.3, "percent_of_heat_capacity_that_carries_half_the_heat": 0.82}, "heat_carriers_along_the_best_direction": {"median_speed_km_per_s": 2.0, "median_lifetime_ps": 3.6, "percent_of_heat_capacity_that_carries_half_the_heat": 0.95}, "heat_carriers_along_the_worst_direction": {"median_speed_km_per_s": 1.5, "median_lifetime_ps": 9.5, "percent_of_heat_capacity_that_carries_half_the_heat": 0.18}, "frequency_below_which_heat_is_carried_cm-1": {"50%": 36, "90%": 94}, "percent_of_heat_by_frequency_cm-1": {"0 to 20": 17, "20 to 40": 39, "40 to 60": 21, "60 to 80": 11, "80 to 100": 3, "100 to 120": 2, "120 to 140": 1, "140 to 160": 0, "160 to 180": 1, "over 180": 4}, "percent_of_heat_by_branch": {"1": 21, "2": 25, "3": 35, "4": 7, "5": 1, "6": 1, "7 to 48": 11}, "modes_that_carry_the_most_heat": [{"branch": 3, "at": "q = (0, 0, 1/7)", "equivalent_wavevectors": 2, "frequency_cm-1": 32, "speed_km_per_s": 4.7, "lifetime_ps": 21, "percent_of_heat": 5.4}, {"branch": 3, "at": "q = (0, 1/5, 1/7)", "equivalent_wavevectors": 4, "frequency_cm-1": 35, "speed_km_per_s": 4.3, "lifetime_ps": 9.3, "percent_of_heat": 3.1}, {"branch": 3, "at": "q = (1/7, 0, −1/7)", "equivalent_wavevectors": 2, "frequency_cm-1": 35, "speed_km_per_s": 4.3, "lifetime_ps": 15, "percent_of_heat": 2.8}, {"branch": 3, "at": "q = (0, 1/5, 0)", "equivalent_wavevectors": 2, "frequency_cm-1": 17, "speed_km_per_s": 3.0, "lifetime_ps": 31, "percent_of_heat": 2.4}, {"branch": 3, "at": "q = (1/7, 0, 0)", "equivalent_wavevectors": 2, "frequency_cm-1": 21, "speed_km_per_s": 3.3, "lifetime_ps": 20, "percent_of_heat": 2.3}, {"branch": 3, "at": "q = (1/7, 1/5, −1/7)", "equivalent_wavevectors": 4, "frequency_cm-1": 38, "speed_km_per_s": 3.9, "lifetime_ps": 7.9, "percent_of_heat": 2.0}, {"branch": 2, "at": "q = (1/7, 0, 0)", "equivalent_wavevectors": 2, "frequency_cm-1": 13, "speed_km_per_s": 2.5, "lifetime_ps": 27, "percent_of_heat": 1.8}, {"branch": 3, "at": "q = (1/7, 1/5, 0)", "equivalent_wavevectors": 4, "frequency_cm-1": 27, "speed_km_per_s": 3.0, "lifetime_ps": 10, "percent_of_heat": 1.6}], "heat_capacity_weighted_anharmonic_linewidth_percent_of_frequency": 3.6, "cubic_forces_at_classical_thermal_displacements_percent_of_harmonic": 17, "four_phonon_percent_of_heat_carrying_phonons_scattering": 17, "tunnelling_percent_of_conductivity": 15}, "structure": {"cell": {"a": 7.547, "b": 12.801, "c": 7.237, "beta": 97.36}, "sites": [["Na", "4a", 0, 0.1685, 0], ["Nb", "4a", 0.0086, 0.4862, 0.2526], ["S", "4a", 0.1035, 0.3618, 0.517], ["S", "4a", 0.1598, 0.3907, 0.0101], ["S", "4a", 0.2576, 0.0268, 0.4687], ["S", "4a", 0.3117, 0.1402, 0.2825], ["S", "4a", 0.3347, 0.4707, 0.1999], ["S", "4a", 0.401, 0.1943, 0.826]], "relaxed_in": "r²SCAN", "starting_structure": "a calculated one from the Materials Cloud three-dimensional crystals database, as copied in the data set Massive Atomic Diversity"}, "ground_state": {"method": "r²SCAN", "program": "dft", "energy_above_hull_meV_per_atom": 0, "magnetic_order": "none"}, "notes_on_the_results": {"notes": ["The direction of the lowest principal value lies 1° from the normal to b and c.", "The conductivity would be 20% higher without four-phonon scattering, and 1% lower in the relaxation-time approximation.", "Our own correction for the longest sound waves, which phono3py's mesh samples poorly, gives 13% of the conductivity.", "The grains' walls are taken to scatter every phonon. The conductivity in grains includes 0.15 W/(m K) of tunnelling, which was calculated again with the walls' scattering added to the modes' widths. The values by axis within one grain include tunnelling.", "Tunnelling isn't calculated again for the mean values without four-phonon scattering and with one isotope of each element, but is held at 0.15 W/(m K).", "By the fitted force constants, the lowest optical mode at Γ is 57 cm⁻¹, with 97% of its kinetic energy on S (24% on S6 and 19% on S5); and the lowest mode of the waves that double the cell, at q = (1/2, 1/2, 0), is 25 cm⁻¹, with 63% of its kinetic energy on S (13% on S6 and 13% on S3) and 31% on Nb. Under 40 cm⁻¹ the fit can be off by tens of cm⁻¹, and can hide a weak instability. A mode can be low because its atoms are heavy, so these shares needn't show which atom is held most loosely.", "A separate calculation of its harmonic spectrum, by frozen waves, found no imaginary mode at its own wavevectors."]}, "run_times": {"this_property": ["Drawing of randomly displaced supercells: 2 s on 4 vCPUs (AMD EPYC).", "r²SCAN single point, 146 runs: from 7 s (48 atoms, 6 k-points) to 26 s (80 atoms, 12 k-points) on 16 vCPUs (AMD EPYC), summing to 31 min.", "r²SCAN DFPT permittivity and Born charges with their ground state (16 atoms, 60 k-points, further k-points of its own for the field's response): 24 s on 16 vCPUs (AMD EPYC).", "phono3py and FourPhonon, phonon Boltzmann transport with three-phonon scattering and randomly sampled four-phonon processes, after a fit of force constants to given forces (16 atoms, 490 three-phonon q-points): 8.8 min on 16 vCPUs (Intel Xeon).", "Together these used 11 vCPU-hours."]}}